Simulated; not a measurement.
{"formula": "MoCrNi2", "space_group": "P4/mmm", "property": "magnetic ground state among collinear orders", "method": {"name": "r²SCAN", "program": "dft", "known_error": "On metals of V to Ni other than oxides and halides in our tests, it told rightly whether a magnet has a net moment or is an antiferromagnet in 82 of 96, made strong magnets' net moments 14% too large on average, and gave moments to 13 of 22 that have no magnetic order. Its competing phases and elements may have used any of our builds. Put on one zero, their energies agreed within 0.13 meV per atom in nine of ten, but about one magnetic run in fifty ended in another state."}, "notes": ["The moments are spins alone, and a site's is that within a sphere whose radius is about 0.4 of its atom's shortest bond.", "Moments that are too large can reverse the polarisation's sign, as they do in iron.", "r²SCAN puts the magnetic metals Cr, Fe and Co too low in energy beside many of their compounds, so one that has been made can seem unstable, most of all where that element is among its competing phases.", "In our tests r²SCAN made most magnetic metals' net moments too large, a few by over half. A weak moment can be several times too large, and even a large one may not be real."], "caution": "Some of these results are doubtful; see the notes after them.", "values": {"magnetic_order": "ferrimagnetic", "kind_of_order_is_decided_in_this_method": true, "net_moment_μB_per_formula_unit": 1.61, "magnetisation_T": 0.39, "site_moments_μB": {"Mo": -0.69, "Cr": 2.09, "Ni": 0.15}, "spin_polarisation_at_fermi_level_percent": -44, "list_of_orders": [{"order": "parallel spins on Cr with Mo opposed", "energy_meV_per_magnetic_atom": 0}, {"order": "spins opposed in none of the Cr–Cr pairs at 3.59 Å and half at 3.77 Å", "energy_meV_per_magnetic_atom": 87}, {"order": "spins opposed in all of the Cr–Cr pairs at 3.59 Å and all at 3.77 Å", "energy_meV_per_magnetic_atom": 151}, {"order": "spins opposed in none of the Cr–Cr pairs at 3.59 Å and all at 3.77 Å (1.7 μB on Cr)", "energy_meV_per_magnetic_atom": 167}]}, "structure": {"cell": {"a": 3.589, "c": 3.772}, "sites": [["Mo", "1a", 0, 0, 0], ["Cr", "1c", 0.5, 0.5, 0], ["Ni", "2e", 0, 0.5, 0.5]], "relaxed_in": "r²SCAN", "starting_structure": "a calculated one from the Alexandria database"}, "ground_state": {"method": "r²SCAN", "program": "dft", "energy_above_hull_meV_per_atom": 104}, "notes_on_the_results": {"notes": ["By their coarse meshes of k-points, the list's energies can be several meV off.", "The polarisation is averaged over about 0.1 eV, and is negative since it favours the minority spin.", "This is the lowest state found from 13 collinear starts. The list's distances and energies, per Cr, are from rougher runs with fewer k-points, on the structure relaxed from parallel spins. With the two compared states relaxed and with the full k-points, the best other state of short period whose large spins aren't parallel (spins opposed in all of the pairs at 3.59 Å and all at 3.77 Å) lies 152 meV per Cr higher. An order that turns over less often, as with two layers up and two down, or unevenly, as with one spin in four, lies closer to parallel spins, at +87 meV per Cr in the rougher runs, but isn't counted as the best other state. The list leaves out further states, from +218 up."]}}